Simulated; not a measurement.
{"formula": "Ca2AuZn3", "space_group": "Fmmm", "property": "Mössbauer parameters", "of": {"nucleus": "197Au"}, "method": {"name": "r²SCAN", "program": "dft", "known_error": "Those of linear gold(I) were 11 to 38% too small, and those of square-planar gold(III) up to 1.9 mm/s off, most of all where the measured one is near zero."}, "notes": ["Spin–orbit coupling is left out, which can move the gradients at and beside Au. In our tests it moved some heavy elements' by next to nothing, and Bi's in Bi₂Se₃ by over half.", "The line was fitted to shifts from −1.47 to +2.45 mm/s, so one outside that range may be further off."], "caution": "The crystal's structure or ground state is in some doubt; see the notes after the results.", "structure": {"cell": {"a": 7.581, "b": 8.931, "c": 15.387}, "sites": [["Ca", "8f", 0.25, 0.25, 0.25], ["Ca", "8g", 0.2445, 0, 0], ["Au", "8i", 0, 0, 0.1667], ["Zn", "8i", 0, 0, 0.3358], ["Zn", "16m", 0, 0.2463, 0.4177]], "relaxed_in": "r²SCAN", "starting_structure": "a calculated one from the Alexandria database"}, "values": {"sites": {"Au": {"isomer_shift_mm_per_s": null, "quadrupole_splitting_mm_per_s": 2.8, "Vzz_1e21_V_per_m2": 26.4, "asymmetry": 0.01, "Vzz_axis": "along a"}}}, "ground_state": {"method": "r²SCAN", "program": "dft", "energy_above_hull_meV_per_atom": 31, "magnetic_order": "none"}, "notes_on_the_results": {"notes": ["The parameters are for atoms at rest. Velocities are for the γ ray of 77.3 keV. The splitting has the sign of eQVzz, for the ground level's tabulated quadrupole moment Q of +547 mb (Stone, IAEA, INDC(NDS)-0833, 2021).", "At Au the isomer shift comes out as +5.50 mm/s.", "By Löwdin's projections in the DFT code, Au's d orbitals hold 9.73 electrons, and dxy + dx²−y² − (dxz + dyz)/2 − dz² is −0.03, with z along the axis of Vzz. These counts move charge from anions to cations, so they compare only between sites with like neighbours, and to about 0.03 electron. A positive imbalance makes Vzz more positive, but uneven p orbitals, which aren't counted, often outweigh it.", "The isomer shift is against a source in Pt, from the density at the nucleus by a straight line that is fitted to the measured shifts of 12 sites. It misses those by nearly a fifth of their range, so the shift isn't given as a value.", "The remaining notes are on the crystal's structure and ground state.", "Another structure of this formula, one from OQMD in space group Cm, lies 21 meV per atom below the crystal."]}, "run_times": {"this_property": ["r²SCAN single point with electric field gradients (12 atoms, 720 k-points): 29 s on 4 vCPUs (AMD EPYC).", "r²SCAN single point with electric field gradients on a coarser k-mesh as a check (12 atoms, 400 k-points): 57 s on 4 vCPUs (Intel Xeon).", "r²SCAN single point (12 atoms, 400 k-points): 13 s on 16 vCPUs (AMD EPYC).", "Together these used 9.2 vCPU-minutes."]}}